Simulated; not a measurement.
{"formula": "KBiIn2Cl6", "space_group": "R3", "property": "effective masses", "method": {"name": "r²SCAN+rVV10 without spin–orbit coupling or phonons, as the bare bands' conductivity masses, averaged over each edge's carriers at 300 K", "program": "The DFT code and BoltzTraP2 26.3.1"}, "notes": ["A carrier's mass is the harmonic mean over directions.", "The distance to the next band is the least at one k-point, among the states within 0.1 eV of the edge.", "Spin–orbit coupling on its heavy atoms can change the masses markedly.", "Coordinates of k are in the reciprocal axes of the conventional cell.", "The remaining notes are on the crystal's structure and ground state.", "Without spin–orbit coupling, the gap in r²SCAN+rVV10 of a compound of Pb, Bi or Po can be far wider than the real one, as it is in PbTe and Bi₂Te₃.", "With spin–orbit coupling a gap in r²SCAN+rVV10 is usually too narrow, so it needn't be nearer the real one than the gap without."], "caution": "Some of these results are doubtful; see the notes after them.", "structure": {"cell": {"a": 7.958, "c": 17.034}, "sites": [["K", "3a", 0, 0, 0], ["Bi", "3a", 0, 0, 0.4775], ["In", "3a", 0, 0, 0.2418], ["In", "3a", 0, 0, 0.758], ["Cl", "9b", -0.0031, 0.4032, 0.2174], ["Cl", "9b", 0.0861, 0.6834, 0.0403]], "relaxed_in": "r²SCAN+rVV10", "starting_structure": "a calculated one from the Alexandria database"}, "values": {"electron_mass_mₑ": 1.2, "electron_masses_by_direction_mₑ": {"in the ab plane": 1.6, "along c": 0.77}, "electron_density_of_states_mass_mₑ": 1.2, "effective_density_of_conduction_states_at_300_K_per_cm3": 3.2e+19, "conduction_bottom_at": "zone-boundary point k = (0, 0, 1.5)", "distance_to_the_next_conduction_band_eV": 0.92, "hole_mass_mₑ": 3.7, "hole_masses_by_direction_mₑ": {"in the ab plane": 4.3, "along c": 2.9}, "hole_density_of_states_mass_mₑ": 5.0, "effective_density_of_valence_states_at_300_K_per_cm3": 2.8e+20, "valence_top_at": "zone-boundary point k = (0, 0, 1.5)", "distance_to_the_next_valence_band_eV": 0.15}, "ground_state": {"method": "r²SCAN+rVV10", "program": "dft", "energy_above_hull_meV_per_atom": 129, "magnetic_order": "none"}, "notes_on_the_results": {"notes": ["The remaining notes are on the crystal's structure and ground state.", "The crystal's relaxation moved far from the starting structure."], "on_the_method": {"known_error": "We have no test on bands as narrow as its holes', whose masses depend strongly on the functional, and whose real carriers often hop as small polarons."}}, "run_times": {"this_property": ["r²SCAN+rVV10 single point with band energies (10 atoms, 50 k-points, bands at 30 k-points): 23 s on 4 vCPUs (Intel Xeon).", "r²SCAN+rVV10 single point with band energies, 4 runs (10 atoms, 50 k-points): from 13 s (bands at 111 k-points) to 51 s (bands at 320 k-points) on 16 vCPUs (Intel Xeon), summing to 1.8 min.", "BoltzTraP2, band interpolation and Boltzmann transport (10 atoms, 3 bands, 301 irreducible k-points): 3 s on 4 vCPUs (AMD EPYC).", "Together these used 30 vCPU-minutes."]}}